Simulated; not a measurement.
{"formula": "VNi2Al3", "space_group": "P4/mmm", "property": "magnetic moments under pressure", "method": {"name": "r²SCAN, from cells of slightly less and more volume with the shape and atoms relaxed, at 0 K", "program": "dft", "known_error": "In our tests of r²SCAN on three strongly magnetic metals, the net moment's fall with pressure was within 12% of the measured one in two of them, but three times too small in YFe₂, and in 29 crystals whose d ln m/d ln V was 1 or more, another meta-GGA found no magnetic order in half, and typically differed by a factor of two in the rest."}, "caution": "The crystal's structure or ground state is in some doubt; see the notes after the results.", "values": {"log_moment_slope_with_log_volume": 4.24, "hydrostatic_bulk_modulus_GPa": 141}, "structure": {"cell": {"a": 2.797, "c": 9.739}, "sites": [["V", "1a", 0, 0, 0], ["Ni", "2g", 0, 0, 0.3482], ["Al", "1d", 0.5, 0.5, 0.5], ["Al", "2h", 0.5, 0.5, 0.1973]], "relaxed_in": "r²SCAN", "starting_structure": "a calculated one from the Alexandria database"}, "ground_state": {"method": "r²SCAN", "program": "dft", "energy_above_hull_meV_per_atom": 22, "magnetic_order": "antiferromagnetic"}, "notes_on_the_results": {"notes": ["With 2% less and more volume (steps of 0.02 in ln V), and the shape and atoms relaxed, in the same magnetic order, the pressure changes by +2.94 and −2.70 GPa, which is a bulk modulus of 141 GPa. Each 1% of volume changes a by 0.31% and c by 0.38%.", "The integral of the spin density's size, which is 0.38 μB per atom, changes by −9.05% when squeezed and by +7.89% when stretched, so d ln m/d ln V is 4.24.", "The remaining notes are on the crystal's structure and ground state.", "Only some starts reach its moments, and DFT often gives such a metal moments that the real one lacks, so this one's may not be real."]}, "run_times": {"this_property": ["r²SCAN relaxation in a fixed cell, 7 runs (12 atoms, 588 k-points, spin-polarised): from 13 s (2 steps) to 20 s (3 steps) on 16 vCPUs (AMD EPYC), summing to 1.8 min."]}}